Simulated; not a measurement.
{"formula": "ScIr7", "space_group": "Fm-3m", "property": "Bader charges", "method": {"name": "r²SCAN, with Bader's analysis of the density", "program": "our DFT code", "known_error": "In our tests on over 100 crystals, our DFT code's and VASP's mean charges of an element differed by 0.01 e in the median, and by about 0.3 e at most, in perchlorates, where our DFT code's match a calculation with all the electrons."}, "notes": ["Sites are numbered by element in the order of the structure's list, and are given only where an element's atoms differ by 0.05 e or more.", "A Bader charge is not an oxidation state: in a salt it's usually smaller, and in an alloy it also counts how the atoms share the space.", "Our own script averages the atoms' charges, and gives any maximum of the density on a bond between two like atoms of a non-metal or metalloid to those atoms.", "Electrons between the atoms, as in an electride, count as an atom's unless the density has a maximum there.", "The values leave out spin–orbit coupling."], "structure": {"cell": {"a": 7.748}, "sites": [["Sc", "4a", 0, 0, 0], ["Ir", "4b", 0.5, 0.5, 0.5], ["Ir", "24d", 0, 0.25, 0.25]], "relaxed_in": "r²SCAN", "starting_structure": "a calculated one from the Alexandria database"}, "values": {"mean_charges_e": {"Sc": 1.63, "Ir": -0.23}, "charges_of_unlike_sites_e": {"Ir1": -0.02, "Ir2": -0.27}, "mean_basin_volumes_Å3": {"Sc": 8.4, "Ir": 15.4}}, "ground_state": {"method": "r²SCAN", "program": "our DFT code", "energy_above_hull_meV_per_atom": 0, "magnetic_order": "none"}, "run_times": {"this_property": ["Our DFT code, r²SCAN single point with Bader charges (8 atoms, 9×9×9 k-mesh): 15 s on 4 vCPUs (AMD EPYC)."]}}